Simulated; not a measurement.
{"formula": "HfSiO4", "space_group": "I4_1/amd", "property": "a dopant's or impurity's charge states, levels and formation energy", "of": {"defect": "Ce on Si's site"}, "series": ["Guests on Si's site in HfSiO4 (I4_1/amd)", "Ce on Si's site in different crystals"], "results": {"r²SCAN": {"method": {"name": "r²SCAN supercell at one k-point, searched from several starting structures in PBEsol, corrected for its size, and set against HSE06's band edges, with the energies of the states that are stable or nearly so from a larger supercell of 252 atoms", "program": "VASP 6.6.1 for the supercells and the alignment of the band edges, and our DFT code for the host's permittivities, gap in HSE06 and competing phases, with our own scripts for the search, the relaxations and the size correction", "known_error": "Levels of a 4f shell weren't checked against measurement. In r²SCAN, Eu's lay 1.1 and 2.9 eV nearer the valence band, in two crystals, than an empirical model of spectra puts them. Localised holes have come out as much as 0.8 eV too deep, which for Zn in Ga₂O₃ was 108% of the measured depth. Formation energies were checked only for 8 interstitial 3d metals in Si, and were 0.43 eV (16%) from measured ones on average, and mostly too low.", "formation_energies": "They are VASP's, all raised by 0.13 eV, which is our DFT code's difference from it on single points at a charge of 0, each with its own elements. That is because VASP's PAW files here are lighter."}, "values": {"host_band_gap_in_HSE06_eV": 7.25, "stable_charges": [2, 1, 0, -1, -4], "further_charges_may_be_stable": true, "transition_levels": [{"charges": "+2/+1", "above_valence_band_eV": null, "below_conduction_band_eV": null}, {"charges": "+1/0", "rests_on": "the carrier's orbital in the distorted cell without it, which avoids self-interaction", "above_valence_band_eV": 1.32, "below_conduction_band_eV": 5.93, "kind": "hole localised at the defect"}, {"charges": "0/-1", "above_valence_band_eV": 4.93, "below_conduction_band_eV": 2.32}, {"charges": "-1/-4", "above_valence_band_eV": 6.76, "below_conduction_band_eV": 0.49}], "formation_energy_with_fermi_level_at_valence_band_top_eV": {"+2": 2.35, "+1": 3.27, "0": 4.58, "-1": 9.51, "-2": 16.27, "-3": 23.2, "-4": 29.78}, "formation_energy_with_fermi_level_in_mid_gap_eV": 4.58, "growth_for_these_energies": {"favours_the_defect": "most", "chemical_potentials_from_elements_at_0_K_eV": {"Ce": -8.97, "Si": -7.1}, "in_equilibrium_with": ["solid CeO₂ from the Materials Project", "solid HfO₂ from the Materials Project"]}, "unpaired_electrons": {"+2": 0, "+1": 1, "0": 0, "-1": 1, "-4": 2}, "capture_of_a_carrier": {"charge_before": -1, "captures": "hole", "zero_phonon_line_eV": 4.93, "relaxation_energy_eV": 1.01, "mean_phonon_energy_meV": 76, "huang_rhys_factor": 13.3, "classical_barrier_to_nonradiative_capture_eV": 3.79, "emission_peak_if_radiative_eV": 3.92, "emission_width_at_300_K_eV": 0.69}}, "bader_charges": {"method": "Bader's partition of r²SCAN's density in our DFT code, on VASP's structures and spins, in units of e. They are usually much smaller than formal charges.", "by_the_cell's_charge": {"+2": {"guest": 2.32, "atom_that_it_replaces": 3.32, "nearest_neighbours": [{"element": "O", "count": 4, "mean_charge": -1.07, "in_the_perfect_crystal": -1.53}]}, "0": {"guest": 2.3, "atom_that_it_replaces": 3.32, "nearest_neighbours": [{"element": "O", "count": 4, "mean_charge": -1.22, "in_the_perfect_crystal": -1.53}]}, "−1": {"guest": 2.03, "atom_that_it_replaces": 3.32, "nearest_neighbours": [{"element": "O", "count": 4, "mean_charge": -1.28, "in_the_perfect_crystal": -1.53}]}, "−4": {"guest": 1.94, "atom_that_it_replaces": 3.32, "nearest_neighbours": [{"element": "O", "count": 4, "mean_charge": -1.3, "in_the_perfect_crystal": -1.53}]}}}, "second_code": {"method": "Our DFT code repeated the stable states in r²SCAN as single points on VASP's structures and spins, with its own PAW files and its own energies of the elements. It then searched each for a lower electronic state, with the spin free and the atoms held. The structures, the band edges, any change in a larger supercell and any hydrogen-like estimate are taken from the first calculation, so those aren't checked. For a localised carrier only the closed shell at its structure was repeated, since its energy is taken from that.", "levels_above_valence_band": {"(+1/0)": {"VASP_eV": 1.32, "dft_eV": 1.34, "difference_as_percent_of_the_gap": 0.3}, "(0/−1)": {"VASP_eV": 4.93, "dft_eV": 4.94, "difference_as_percent_of_the_gap": 0.1}, "(−1/−4)": {"VASP_eV": 6.76, "dft_eV": 6.78, "difference_as_percent_of_the_gap": 0.3}}, "formation_energy_from_the_elements_in_mid_gap": {"VASP_eV": 2.58, "dft_eV": 2.71, "difference_as_percent": 4.9}, "search_by_charge": {"+2": "It found no state more than 0.05 eV lower.", "0": "It found no state more than 0.05 eV lower.", "−1": "It found no state more than 0.05 eV lower.", "−4": "It found no state more than 0.05 eV lower."}}, "g0w0": {"method": "Our DFT code ran G₀W₀ from r²SCAN, without spin–orbit coupling, on the host's own cell, with a k-mesh of 3×3×3, and on the defect's closed shells, with the supercell's 96 sites and one k-point. A closed shell's quasiparticle gives the level with the atoms held, and our own code corrects that for the cell's size, taking its charge as a point. VASP's energy of the relaxation that follows is added where an electron leaves, and subtracted where one arrives. A level that takes several electrons at once is the mean of its steps. These levels weren't converged in the cell's size or checked against measurements, and a d or f level can depend strongly on the functional from which G₀W₀ starts.", "host's_gap_eV": 8.12, "levels": {"(0/−1)": {"r²SCAN's_level_as_percent_of_HSE06's_gap": 68, "G₀W₀'s_level_above_its_valence_band_eV": 5.23, "as_percent_of_its_gap": 64, "steps": [{"from_charge": 0, "to_charge": -1, "G₀W₀'s_level_with_the_atoms_held_eV": 6.22, "r²SCAN's_relaxation_energy_eV": 0.96, "change_in_a_larger_supercell_eV": -0.03}]}}}}, "HSE06": {"method": {"name": "HSE06 supercell at one k-point, with the atoms relaxed from where r²SCAN left them after a search in PBEsol, and also from where the other hybrid did, and corrected for its size, with r²SCAN's changes of energy in a larger supercell of 252 atoms", "program": "Our DFT code, after the semilocal runs in VASP 6.6.1, with our own scripts for the search, the relaxations and the size correction", "known_error": "Levels of a 4f shell weren't checked against measurement. In r²SCAN, Eu's lay 1.1 and 2.9 eV nearer the valence band, in two crystals, than an empirical model of spectra puts them. It usually binds a localised hole less deeply than the study in r²SCAN does."}, "values": {"host_band_gap_eV": 7.25, "stable_charges": [2, 0, -1, -4], "further_charges_may_be_stable": true, "transition_levels": [{"charges": "+2/0", "above_valence_band_eV": 1.17, "below_conduction_band_eV": 6.08}, {"charges": "0/-1", "above_valence_band_eV": 4.79, "below_conduction_band_eV": 2.46}, {"charges": "-1/-4", "above_valence_band_eV": 6.81, "below_conduction_band_eV": 0.44}], "capture_of_a_carrier": {"charge_before": -1, "captures": "hole", "zero_phonon_line_eV": 4.79, "relaxation_energy_eV": 1.19, "mean_phonon_energy_meV": 78, "huang_rhys_factor": 15.2, "classical_barrier_to_nonradiative_capture_eV": 2.71, "emission_peak_if_radiative_eV": 3.6, "emission_width_at_300_K_eV": 0.75}}}, "DD-RSH-CAM": {"method": {"name": "DD-RSH-CAM supercell at one k-point, with the atoms relaxed from where r²SCAN left them after a search in PBEsol, and corrected for its size, with r²SCAN's changes of energy in a larger supercell of 252 atoms", "program": "Our DFT code, after the semilocal runs in VASP 6.6.1, with our own scripts for the search, the relaxations and the size correction", "known_error": "Levels of a 4f shell weren't checked against measurement. In r²SCAN, Eu's lay 1.1 and 2.9 eV nearer the valence band, in two crystals, than an empirical model of spectra puts them. Localised holes have come out over 1 eV too deep, which for Li in MgO is over 150% of the measured depth."}, "values": {"host_band_gap_eV": 8.89, "stable_charges": [2, 1, 0, -1, -2, -4], "further_charges_may_be_stable": true, "transition_levels": [{"charges": "+2/+1", "above_valence_band_eV": 2.22, "below_conduction_band_eV": 6.67}, {"charges": "+1/0", "above_valence_band_eV": 2.32, "below_conduction_band_eV": 6.58}, {"charges": "0/-1", "above_valence_band_eV": 5.79, "below_conduction_band_eV": 3.1}, {"charges": "-1/-2", "above_valence_band_eV": 7.95, "below_conduction_band_eV": 0.95}, {"charges": "-2/-4", "above_valence_band_eV": 8.03, "below_conduction_band_eV": 0.86}], "capture_of_a_carrier": {"charge_before": -1, "captures": "hole", "zero_phonon_line_eV": 5.79, "relaxation_energy_eV": 1.36, "mean_phonon_energy_meV": 83, "huang_rhys_factor": 16.4, "classical_barrier_to_nonradiative_capture_eV": 3.61, "emission_peak_if_radiative_eV": 4.43, "emission_width_at_300_K_eV": 0.82}}}}, "formation_energy_from_the_elements_in_mid_gap": {"about": "The guest comes from its element at 0 K, and any atom that it replaces returns to its own, so no compound limits their chemical potentials. The Fermi level is in the middle of HSE06's gap, and each method has its own lowest charge there. The elements have r²SCAN's structures and magnetic orders in each method, but for weak moments and moves worth under 0.05 eV, and any change that r²SCAN found in a larger supercell is added in each. Unless it's noted otherwise, the r²SCAN and rev-vdW-DF2 values are VASP's, shifted by our DFT code's difference from it on single points in r²SCAN. The HSE06 value comes from the same code and supercells as its levels, with no dispersion forces. The rev-vdW-DF2 value comes from single points in VASP on r²SCAN's structures and spins, at each charge within 0.5 eV of the lowest in r²SCAN. HSE06's and rev-vdW-DF2's formation energies haven't been checked against measurements. HSE06's value rests on elemental Ce, and a hybrid is poorly suited to a metal with partly filled d bands.", "r²SCAN": {"program": "VASP, shifted towards our DFT code", "charge": 0, "energy_eV": 2.71}, "HSE06": {"program": "our DFT code", "charge": 0, "energy_eV": 2.31, "by_charge_with_fermi_level_at_valence_band_top_eV": {"+2": -0.03, "0": 2.31, "−1": 7.09, "−4": 27.51}}, "rev-vdW-DF2": {"program": "VASP, shifted towards our DFT code", "charge": 0, "energy_eV": 2.81}, "agreement": {"on_the_sign": "they agree", "spread_eV": 0.5, "spread_as_percent_of_the_mean_size": 19}}, "explaining_quantities": {"about": "These are for the first supercell, and the charges that came out stable, except those whose energy is only an estimate. Each functional relaxes from the last one's structure, and stops once it's predicted to gain under 8 meV more (16 in r²SCAN, after its first step), so distances may be a few hundredths of an Å off its own minimum, or still the last one's. One k-point can split bonds that should be equal, by as much as 6% for a soft centre in a narrow gap, and so a splitting of that size doesn't show a real distortion. A guest's move off its site may be false too. Orbitals are Kohn–Sham ones at the supercell's one k-point, which misses the band edges, and count from that functional's own valence-band top with no correction for the cell's charge, so they aren't transition levels. The nearest atoms needn't all be bonded.", "host_band_edges_on_r²SCAN's_structure_with_the_mean_potentials_aligned": {"r²SCAN": {"valence_band_top_eV": 0.0, "conduction_band_bottom_eV": 5.95}, "HSE06": {"valence_band_top_eV": -0.82, "conduction_band_bottom_eV": 6.43}}, "host_static_permittivity_in_r²SCAN_principal_values": [11.6, 11.6, 11.6], "r²SCAN": {"moments_and_shares": "within VASP's atomic spheres", "nearest_atoms_of_the_replaced_atom_Å": {"O": [1.63, 1.63, 1.63, 1.63]}, "by_charge": {"+2": {"nearest_atoms_Å": {"O": [2.0, 2.0, 2.09, 2.35]}, "guest_off_its_site_Å": 0.63, "largest_move_of_a_host_atom_Å": 1.21, "the_cell's_moment_μB": 0, "highest_filled_orbital": {"eV": 0.0, "percent_on_the_guest": 1}, "lowest_empty_orbital": {"eV": 2.12, "percent_on_the_guest": 96}}, "+1": {"nearest_atoms_Å": {"O": [1.92, 1.92, 2.12, 2.12]}, "guest_off_its_site_Å": 0.66, "largest_move_of_a_host_atom_Å": 0.57, "percent_of_the_trapped_carrier_on_the_guest": 40}, "0": {"nearest_atoms_Å": {"O": [2.16, 2.18]}, "guest_off_its_site_Å": 0.7, "largest_move_of_a_host_atom_Å": 0.63, "the_cell's_moment_μB": 0, "highest_filled_orbital": {"eV": 0.55, "percent_on_the_guest": 32}, "lowest_empty_orbital": {"eV": 3.4, "percent_on_the_guest": 99}}, "-1": {"nearest_atoms_Å": {"O": [2.09, 2.09, 2.24, 2.26]}, "guest_off_its_site_Å": 0.79, "largest_move_of_a_host_atom_Å": 0.76, "the_cell's_moment_μB": 1, "moment_on_the_guest_μB": 0.91, "highest_filled_orbital": {"eV": 4.88, "percent_on_the_guest": 95}, "lowest_empty_orbital": {"eV": 5.76, "percent_on_the_guest": 40}}, "-4": {"nearest_atoms_Å": {"O": [2.15, 2.15, 2.15, 2.31, 2.67]}, "guest_off_its_site_Å": 0.75, "largest_move_of_a_host_atom_Å": 1.42, "the_cell's_moment_μB": 2, "moment_on_the_guest_μB": 0.96, "highest_filled_orbital": {"eV": 4.86, "percent_on_the_guest": 94}, "lowest_empty_orbital": {"eV": 5.09, "percent_on_the_guest": 9}}}}, "HSE06": {"moments_and_shares": "Hirshfeld's and Voronoi's, in our DFT code", "nearest_atoms_of_the_replaced_atom_Å": {"O": [1.62, 1.62, 1.62, 1.62]}, "by_charge": {"+2": {"nearest_atoms_Å": {"O": [2.06, 2.39]}, "guest_off_its_site_Å": 0.61, "largest_move_of_a_host_atom_Å": 1.25, "the_cell's_moment_μB": 0, "highest_filled_orbital": {"eV": 0.01, "percent_on_the_guest": 0}, "lowest_empty_orbital": {"eV": 4.17, "percent_on_the_guest": 87}}, "0": {"nearest_atoms_Å": {"O": [1.96, 1.97, 2.14, 2.15]}, "guest_off_its_site_Å": 0.68, "largest_move_of_a_host_atom_Å": 0.61, "the_cell's_moment_μB": 0, "highest_filled_orbital": {"eV": 0.6, "percent_on_the_guest": 23}, "lowest_empty_orbital": {"eV": 5.69, "percent_on_the_guest": 91}}, "-1": {"nearest_atoms_Å": {"O": [2.1, 2.1, 2.23, 2.24]}, "guest_off_its_site_Å": 0.77, "largest_move_of_a_host_atom_Å": 0.76, "the_cell's_moment_μB": 1, "moment_on_the_guest_μB": 0.98, "highest_filled_orbital": {"eV": 4.24, "percent_on_the_guest": 94}, "lowest_empty_orbital": {"eV": 7.14, "percent_on_the_guest": 4}}, "-4": {"nearest_atoms_Å": {"O": [2.14, 2.14, 2.15, 2.29, 2.65]}, "guest_off_its_site_Å": 0.73, "largest_move_of_a_host_atom_Å": 1.42, "the_cell's_moment_μB": 2, "moment_on_the_guest_μB": 1.03, "highest_filled_orbital": {"eV": 4.55, "percent_on_the_guest": 9}, "lowest_empty_orbital": {"eV": 6.24, "percent_on_the_guest": 6}}}}, "DD-RSH-CAM": {"moments_and_shares": "Hirshfeld's and Voronoi's, in our DFT code", "nearest_atoms_of_the_replaced_atom_Å": {"O": [1.61, 1.61, 1.61, 1.61]}, "by_charge": {"+2": {"nearest_atoms_Å": {"O": [1.97, 1.97, 2.06, 2.42]}, "guest_off_its_site_Å": 0.58, "largest_move_of_a_host_atom_Å": 1.26, "the_cell's_moment_μB": 0, "highest_filled_orbital": {"eV": 0.02, "percent_on_the_guest": 0}, "lowest_empty_orbital": {"eV": 6.66, "percent_on_the_guest": 50}}, "+1": {"nearest_atoms_Å": {"O": [2.01, 2.07, 2.11]}, "guest_off_its_site_Å": 0.53, "largest_move_of_a_host_atom_Å": 0.86, "the_cell's_moment_μB": 1, "moment_on_the_guest_μB": 0.04, "highest_filled_orbital": {"eV": 0.09, "percent_on_the_guest": 8}, "lowest_empty_orbital": {"eV": 4.8, "percent_on_the_guest": 8}}, "0": {"nearest_atoms_Å": {"O": [2.09, 2.1]}, "guest_off_its_site_Å": 0.57, "largest_move_of_a_host_atom_Å": 0.61, "the_cell's_moment_μB": 0, "highest_filled_orbital": {"eV": 0.64, "percent_on_the_guest": 17}, "lowest_empty_orbital": {"eV": 8.4, "percent_on_the_guest": 65}}, "-1": {"nearest_atoms_Å": {"O": [2.1, 2.11, 2.22, 2.23]}, "guest_off_its_site_Å": 0.73, "largest_move_of_a_host_atom_Å": 0.76, "the_cell's_moment_μB": 1, "moment_on_the_guest_μB": 0.99, "highest_filled_orbital": {"eV": 3.08, "percent_on_the_guest": 94}, "lowest_empty_orbital": {"eV": 8.78, "percent_on_the_guest": 4}}, "-2": {"nearest_atoms_Å": {"O": [2.16, 2.17, 2.21, 2.28]}, "guest_off_its_site_Å": 0.8, "largest_move_of_a_host_atom_Å": 1.06, "the_cell's_moment_μB": 2, "moment_on_the_guest_μB": 1.18, "highest_filled_orbital": {"eV": 6.04, "percent_on_the_guest": 15}, "lowest_empty_orbital": {"eV": 8.77, "percent_on_the_guest": 2}}, "-4": {"nearest_atoms_Å": {"O": [2.14, 2.15, 2.15, 2.3, 2.66]}, "guest_off_its_site_Å": 0.72, "largest_move_of_a_host_atom_Å": 1.41, "the_cell's_moment_μB": 2, "moment_on_the_guest_μB": 1.05, "highest_filled_orbital": {"eV": 5.04, "percent_on_the_guest": 4}, "lowest_empty_orbital": {"eV": 7.82, "percent_on_the_guest": 6}}}}}, "structure": {"host": {"relaxed_in": "r²SCAN", "relaxed_by": "our DFT code", "origin_choice": 2, "cell": {"a": 6.581, "c": 5.971}, "sites": [["Hf", "4a", 0, 0.75, 0.125], ["Si", "4b", 0, 0.25, 0.375], ["O", "16h", 0, 0.0654, 0.1948]], "starting_structure": "a measured one from the Crystallography Open Database"}, "defect_in_r²SCAN": {"supercell_vectors_Å": [[6.581, -6.581, 5.971], [6.581, 6.581, 5.971], [-6.581, -6.581, 5.971]], "the_16_nearest_atoms_from_the_guest_by_charge_Å": {"+2": [["O", 0.71, -1.28, -1.37], ["O", 0.71, 1.27, -1.37], ["O", 1.73, 0.0, 1.18], ["O", -1.08, 0.02, 2.09], ["O", -2.59, 1.17, -0.48], ["O", -2.59, -1.18, -0.48], ["O", -1.41, 0.0, -2.61], ["Si", -2.69, -0.01, -1.63], ["O", -0.59, 3.08, 0.34], ["O", -0.59, -3.09, 0.34], ["Hf", 0.68, 0.0, -3.15], ["Hf", 0.86, -0.01, 3.11], ["O", 0.68, 2.05, 2.52], ["O", 0.67, -2.06, 2.52], ["Hf", -3.07, -0.01, 1.3], ["Si", 0.64, 3.25, 1.41]], "+1": [["O", -0.94, -0.85, 1.45], ["O", 0.86, 0.94, -1.44], ["O", 0.48, -1.64, -1.26], ["O", 1.64, -0.46, 1.26], ["O", -0.7, 2.67, 0.36], ["O", -2.67, 0.71, -0.36], ["O", -1.55, -0.4, -2.5], ["O", 0.41, 1.56, 2.51], ["Hf", 0.52, -0.51, -3.11], ["Hf", 0.52, -0.52, 3.11], ["Si", -2.82, -0.48, -1.49], ["Si", 0.48, 2.83, 1.49], ["O", -2.84, -1.68, -0.41], ["O", 1.69, 2.85, 0.41], ["Hf", -3.02, -0.49, 1.59], ["Hf", 0.5, 3.02, -1.59]], "0": [["O", 0.96, 0.93, -1.46], ["O", -0.91, -0.91, 1.51], ["O", 0.52, -1.68, -1.26], ["O", 1.69, -0.47, 1.29], ["O", -2.63, 0.68, -0.33], ["O", -0.65, 2.63, 0.37], ["O", -1.5, -0.41, -2.48], ["O", 0.45, 1.55, 2.54], ["Hf", 0.59, -0.49, -3.06], ["Si", -2.78, -0.5, -1.46], ["Hf", 0.52, -0.55, 3.1], ["Si", 0.54, 2.8, 1.5], ["O", -2.78, -1.72, -0.4], ["O", 1.76, 2.83, 0.44], ["Hf", -2.91, -0.53, 1.67], ["Hf", 0.57, 2.93, -1.62]], "-1": [["O", -0.87, -1.08, 1.57], ["O", 1.1, 0.9, -1.54], ["O", 0.59, -1.74, -1.29], ["O", 1.77, -0.54, 1.29], ["O", -2.6, 0.63, -0.35], ["O", -0.59, 2.62, 0.36], ["O", -1.46, -0.46, -2.49], ["O", 0.5, 1.5, 2.52], ["Si", -2.73, -0.56, -1.47], ["Hf", 0.67, -0.53, -3.05], ["Hf", 0.56, -0.63, 3.06], ["Si", 0.6, 2.76, 1.49], ["O", -2.72, -1.78, -0.42], ["Hf", -2.81, -0.61, 1.68], ["Hf", 0.64, 2.84, -1.66], ["O", 1.83, 2.78, 0.44]], "-4": [["O", -1.03, 1.29, -1.37], ["O", 0.89, -0.04, 1.95], ["O", -0.93, -1.39, -1.35], ["O", -1.9, -0.11, 1.31], ["O", 2.43, 1.04, -0.38], ["O", 1.31, -0.06, -2.51], ["Si", 2.62, -0.42, -1.34], ["O", 0.45, 3.02, 0.42], ["Hf", -0.79, -0.07, -3.03], ["O", 0.5, -3.12, 0.45], ["Hf", 2.85, -0.06, 1.5], ["Hf", -0.75, -0.1, 3.17], ["O", -0.76, 2.0, 2.64], ["O", -0.78, -2.19, 2.68], ["Si", -0.75, 3.17, 1.51], ["Hf", -0.79, 3.22, -1.58]]}}}, "notes": {"on all the methods": ["Charges from +2 to −4 were calculated, in a supercell of 96 atoms whose images lie 11.1 Å apart. There, at one mean-value k-point, away from Γ, VASP relaxed 115 defect structures with PBEsol, and then, with r²SCAN, the best at each charge that the defect held. A relaxation stops, often at its first step in the second functional, once it is predicted to gain under 4 meV more in the first or 8 meV in the second (16 after its first step), and that gain is counted. One that runs out of steps may have up to 50 meV left. The size correction (after Kumagai and Oba) uses a static permittivity of 11.6. Of the structures in PBEsol, 76 began from random distortions, at charges of +2, +1, 0, −1, −2, −3 and −4. Where PBEsol left other forms near the best there, the lowest few were relaxed in r²SCAN too. Last, four in PBEsol began from the best structure of a nearby charge. That stage, with its finds carried to nearby charges, lowered the first supercell's own state by 0.81 eV at −4.", "An electron that might trap itself beside it wasn't sought.", "This Ce has no valence electron left to give once the defect's charge is 0, so at +2 the further holes are on the host's atoms.", "Only the nearest neighbours are listed, so longer bonds may be left out.", "Every value leaves out spin–orbit coupling, which in r²SCAN hardly changes the host's gap.", "The host was relaxed with its symmetry kept. On a coarser k-mesh that both codes took, VASP's gap with the supercell's PAW files differs from our DFT code's in HSE06 by −0.108 eV (−1.5%), and in DD-RSH-CAM by −0.195 eV (−2.2%). The conduction-band bottom is set by our DFT code's gap, so depths below it from VASP's cells would change by as much against VASP's own.", "DD-RSH-CAM's share of exact exchange comes from the electronic permittivity in r²SCAN, and wasn't made self-consistent. Fitted to the screening in the random-phase approximation on r²SCAN's bands, its inverse range is 1.49 Å⁻¹.", "The search can still miss a lower structure. In 91 settled defects of a random sample, twelve further random starting structures at each charge that they held lowered the least energy at some Fermi level by over 0.1 eV in 11, in r²SCAN's first supercell. The median of those falls was 0.4 eV (17% of the gap), and the largest 1.9 eV. Counting unstable charges too, 27 of 424 states fell by over 0.1 eV. This record's values include no such further random structures.", "To scale any error here, 0.1 eV is 1.4% of this crystal's gap in HSE06. The tests and other runs of ours that the methods' notes cite mostly used earlier builds of the programs."], "on r²SCAN": ["Aligned by the mean electrostatic potential, HSE06's valence-band top lies 0.82 eV below r²SCAN's, and its conduction-band bottom 0.48 eV above r²SCAN's, whose gap is 5.95 eV with the supercell's settings. Unless it is said below, a deep level stays put while those edges move, so its depth changes by that edge's shift.", "With r²SCAN, VASP also relaxed the states that are stable or nearly so in a larger supercell, of 252 atoms whose images lie 14.5 Å apart, and corrected them likewise. That changed their energies by +0.07 eV at +2, 0.00 eV at +1, 0.00 eV at +1 with the hole trapped, −0.02 eV at 0, −0.06 eV at −1, +0.02 eV at −2, −0.06 eV at −3 and −0.01 eV at −4. The results include those changes, while the structures and the relaxation that follows a capture are the first cell's. Any other charge takes the change of the nearest one that was repeated without a trapped carrier. Counting from the valence-band top, the first cell alone gave (+2/+1) unsettled at 0.99 eV; (+1/0) at 1.34 eV; (0/−1) at 4.96 eV; (−1/−2) at 6.69 eV; (−2/−4) at 6.77 eV.", "The level (+2/+1) isn't settled, since if the localised hole comes out too deep, it comes out too near the valence band. The crossing (+2/0) doesn't depend on that, and lies 1.12 eV above the valence-band top. At the level (+1/0) the hole is localised on and around one Ce (one with 10 O neighbours). Its energy is taken from the orbital that it empties, in the distorted cell with that orbital filled, since r²SCAN would spread it out, and moves with the valence-band top from r²SCAN to HSE06. The level (−1/−4) takes more than one electron at once (negative U), and there the charge −2 lies 0.00 eV higher and −3 lies 0.17 eV higher.", "At a charge of −1, with one unpaired electron and 91% of the atoms' spin on one Ce, it has 4 O at 2.09 to 2.26 Å, where Si had 4 O at 1.62 Å, and lies 0.8 Å off the site, and 2 O atoms have moved 0.7 to 0.8 Å away from the defect's site. At a charge of +2, it has 4 O at 2.00 to 2.35 Å, where Si had 4 O at 1.62 Å, and lies 0.6 Å off the site, and one O atom has moved 1.2 Å away from the defect's site, and two O have formed a bond of 1.49 Å. At a charge of −4, with two unpaired electrons and 58% of the atoms' spin on one Ce, it has 4 O at 2.15 to 2.31 Å, where Si had 4 O at 1.62 Å, and lies 0.7 Å off the site, and one O atom has moved 1.4 Å away from the defect's site. At a charge of +1 the defect has the localised hole. 40% of its orbital is on one Ce, with 43% in all on two O nearby.", "At a charge of −1 the defect can capture a hole from the valence-band top, which frees 4.93 eV. The atoms then move, by 2.0 amu^½ Å in mass-weighted distance, and give 1.01 eV to phonons, so the emission peaks at 3.92 eV. Of that relaxation, 0.34 eV is the correction for the cell's size, mostly for the ions' polarisation beyond it. The motion and its forces are only those within the cell. By the forces that set off that motion, the phonons' mean energy is 76 meV, and so the Huang–Rhys factor is 13. That makes the band 0.65 eV wide at half its height in the cold, and 0.69 eV at 300 K. The two states' parabolas cross 3.8 eV up, which is the classical barrier to capture without light. Any error in HSE06's gap passes into these energies. Stiff modes rule the phonons' mean energy, so the Huang–Rhys factor is a lower bound. This isn't the light of a transition within Ce's own d or f shells, which wasn't calculated. The hole is taken from its band's edge, though by this method it first traps itself in this crystal, by 0.36 eV, which would lower the zero-phonon line by as much. In our tests of an earlier version of this method in GaN, emission peaks were 0.15 to 0.9 eV too low, or 4 to 26% of its gap.", "Where Ce has a partly filled d or f shell, its levels are less sure, since r²SCAN misplaces such a shell. Spin–orbit coupling is left out, though it is strong in the f shell of Ce. The search stops at a charge of −4, though the defect may have room for more electrons. So a level may be missing, and the formation energy too high where the Fermi level is high.", "By this method a hole also traps itself in the perfect crystal, by 0.36 eV, so no more than the rest of its depth binds it to the defect.", "These numbers aren't settled, and are only for information. Counted from the valence-band top, the runs put the level (+2/+1) at 0.92 eV.", "O₂ is taken as no richer than at 1000 K and 1 bar, and all else is at 0 K.", "The supercell's shape and volume were held, and the strain around this Ce reaches its images, so the formation energies may be too high or too low.", "By this method, the last electron at a charge of −4 is bound hardly more deeply, if at all, than one that traps itself in the perfect crystal, which gains 0.55 eV with its self-interaction avoided. So it may belong or pass to the host, and that charge may not be stable. The charge +1 is stable by only 0.20 eV, which is within this method's error, so it may not be stable at all. HSE06 often makes so wide a gap too narrow, by a few tenths of an eV or, in the widest, by over 2 eV, so levels may lie further from one edge or both than is given, and one just inside the true gap may be missed. The edges' error also passes into the formation energies of charged states, and of those with a shallow or localised carrier.", "At a charge of +2, some of the holes are in a bond between the host's own O atoms. In r²SCAN the lowest such bond that we found in the perfect crystal, calculated likewise, has its own level (+2/0) 0.18 eV below the valence-band top.", "The chemical potentials rest on energies at 0 K in r²SCAN, by our DFT code, of the elements, the host and any competing phases, each relaxed within its symmetry and searched for lower magnetic states in small cells. Those phases were picked from lists of known and predicted crystals by earlier calculations and learned potentials' estimates, so one may have been missed. Unmeasured cells that seem to be only the host with a little of the guest weren't counted.", "The formation energy depends only on the difference between the two chemical potentials, and other pairs may give the same."], "on HSE06": ["Our DFT code then relaxed the perfect cell and nine of the defect's structures in HSE06, on the same lattice. The perfect cell's atoms moved by up to 0.01 Å, which gained 0.07 eV, and the defect's structures were given the same moves beforehand. The valence-band top and the gap of 7.24 eV are HSE06's by our DFT code for the crystal's own cell, whose atoms were relaxed likewise, but on a k-mesh and with its symmetry kept. That hardly changed the gap.", "At each structure's end our DFT code searched for a lower electronic state, with the net spin free. The atoms were held in that search, so it can miss a state that is lower only once they have moved. For the states that count it found none more than 0.03 eV lower.", "At a charge of +1 the defect was also relaxed from the structure and spin that it has in DD-RSH-CAM, which gave the state that counts, whose gain on relaxing is from there.", "With r²SCAN, VASP also relaxed the states that are stable or nearly so in a larger supercell, of 252 atoms whose images lie 14.5 Å apart, and corrected them likewise. That changed their energies by +0.07 eV at +2, 0.00 eV at +1, −0.02 eV at 0, −0.06 eV at −1, +0.02 eV at −2, −0.06 eV at −3 and −0.01 eV at −4. HSE06 wasn't run in that cell, and its energies at those charges are given the same changes. Any other charge takes the change of the nearest one that was repeated without a trapped carrier. Where its own hole is spread and not trapped, that state takes the change of the one without it.", "As the Fermi level rises through the gap, the defect's charge goes from +2 to 0, then −1, then −4. (+2/0) lies 1.17 eV above the valence-band top and 6.08 eV below the conduction-band bottom. It takes more than one electron at once, but there the charge +1 lies 0.08 eV higher, so near that a negative U isn't shown. (0/−1) lies 4.79 eV above the valence-band top and 2.46 eV below the conduction-band bottom. (−1/−4) lies 6.81 eV above the valence-band top and 0.44 eV below the conduction-band bottom. It takes more than one electron at once (negative U), and there the charge −2 lies 0.11 eV higher and −3 lies 0.43 eV higher.", "Counting from the valence-band top, the study from r²SCAN's energies, in the same gap, has (+2/+1) unsettled at 0.92 eV; (+1/0) at 1.32 eV; (0/−1) at 4.93 eV; (−1/−4) at 6.76 eV. That study's energy at a charge of +1 isn't plain r²SCAN's, whose self-interaction tends to spread a carrier. The trapped hole's energy is taken from its orbital, as calculated in the same structure without that carrier.", "At a charge of 0, it has 4 O at 1.96 to 2.15 Å, where Si had 4 O at 1.62 Å, and lies 0.7 Å off the site. At a charge of −1, with one unpaired electron and 96% of the atoms' spin on one Ce, it has 4 O at 2.10 to 2.24 Å, where Si had 4 O at 1.62 Å, and lies 0.8 Å off the site, and 2 O atoms have moved 0.7 to 0.8 Å away from the defect's site. At a charge of −4, with two unpaired electrons and 52% of the atoms' spin on one Ce, it has 4 O at 2.14 to 2.29 Å, where Si had 4 O at 1.62 Å, and lies 0.7 Å off the site, and one O atom has moved 1.4 Å away from the defect's site.", "The defect's own relaxation in HSE06 gained 0.10 eV at +2, 0.05 eV at +1, 0.03 eV at 0, 0.02 eV at −1, 0.09 eV at −2, 0.36 eV at −3 and 0.02 eV at −4. With self-interaction taken out, the study in r²SCAN traps a hole 1.32 eV from the valence-band top, at a charge of +1. Methods can differ by half an eV or more on such a carrier, even on one structure.", "At a charge of −1 the defect can capture a hole from the valence-band top, which frees 4.79 eV. The atoms then move, by 2.2 amu^½ Å in mass-weighted distance, and give 1.19 eV to phonons, so the emission peaks at 3.60 eV. Of that relaxation, 0.35 eV is the correction for the cell's size, mostly for the ions' polarisation beyond it. The motion and its forces are only those within the cell. By the forces that set off that motion, the phonons' mean energy is 78 meV, and so the Huang–Rhys factor is 15. That makes the band 0.72 eV wide at half its height in the cold, and 0.75 eV at 300 K. The two states' parabolas cross 2.7 eV up, which is the classical barrier to capture without light. Any error in HSE06's gap passes into these energies. Stiff modes rule the phonons' mean energy, so the Huang–Rhys factor is a lower bound. This isn't the light of a transition within Ce's own d or f shells, which wasn't calculated. This hybrid's light, as it's calculated here, wasn't checked against measurement.", "Where Ce has a partly filled d or f shell, its levels are less sure, since its starting structures and spins come from semilocal functionals, and a hybrid too can misplace such a shell. Spin–orbit coupling is left out, though it is strong in the f shell of Ce. The search stops at a charge of −4, though the defect may have room for more electrons. So a level may be missing where the Fermi level is high.", "In the study in r²SCAN, but for the move of the valence-band top to HSE06's, the last hole at a charge of +2 is bound hardly more deeply, if at all, than one that traps itself in the perfect crystal, which gains 0.36 eV with its self-interaction avoided. So it may belong or pass to the host, and that charge may not be stable. In the study in r²SCAN, the last electron at a charge of −4 is bound hardly more deeply, if at all, than one that traps itself in the perfect crystal, which gains 0.55 eV with its self-interaction avoided. So it may belong or pass to the host, and that charge may not be stable. HSE06 often makes so wide a gap too narrow, by a few tenths of an eV or, in the widest, by over 2 eV, so levels may lie further from one edge or both than is given, and one just inside the true gap may be missed.", "At a charge of +2, some of the holes are in a bond between the host's own O atoms. In HSE06 the lowest such bond that we found in the perfect crystal, calculated likewise, has its own level (+2/0) 0.07 eV below the valence-band top. To move two of the defect's holes into one far away would cost 2.49 eV at +2."], "on DD-RSH-CAM": ["Our DFT code then relaxed the perfect cell and eight of the defect's structures in DD-RSH-CAM, on the same lattice. The perfect cell's atoms moved by up to 0.01 Å, which gained 0.30 eV, and the defect's structures were given the same moves beforehand. The valence-band top and the gap of 8.89 eV are DD-RSH-CAM's by our DFT code for the crystal's own cell, whose atoms were relaxed likewise, but on a k-mesh and with its symmetry kept. That narrowed the gap by 0.03 eV. DD-RSH-CAM's share of exact exchange falls from 100% at short range to 27% at long range, which is the inverse of the crystal's electronic permittivity, and is half way between at 0.3 Å. Where a band edge is made of d levels whose shell isn't full, DD-RSH-CAM's gap can be far too wide: by 1 to 3 eV in the monoxides from MnO to NiO (Liu et al., 2020, J. Phys.: Condens. Matter 32, 015502). In our tests it is 0.7 eV too wide in TiO₂, whose shell is empty, and in LiCoO₂, whose cobalt has no moment, it is 6.5 eV where HSE06 gives 4.2.", "At each structure's end our DFT code searched for a lower electronic state, with the net spin free. The atoms were held in that search, so it can miss a state that is lower only once they have moved. For the states that count it found none more than 0.03 eV lower.", "With r²SCAN, VASP also relaxed the states that are stable or nearly so in a larger supercell, of 252 atoms whose images lie 14.5 Å apart, and corrected them likewise. That changed their energies by +0.07 eV at +2, 0.00 eV at +1, −0.02 eV at 0, −0.06 eV at −1, +0.02 eV at −2, −0.06 eV at −3 and −0.01 eV at −4. DD-RSH-CAM wasn't run in that cell, and its energies at those charges are given the same changes. Any other charge takes the change of the nearest one that was repeated without a trapped carrier. Where its own hole is spread and not trapped, that state takes the change of the one without it.", "As the Fermi level rises through the gap, the defect's charge goes from +2 to +1, then 0, then −1, then −2, then −4. (+2/+1) lies 2.22 eV above the valence-band top and 6.67 eV below the conduction-band bottom. (+1/0) lies 2.32 eV above the valence-band top and 6.58 eV below the conduction-band bottom. (0/−1) lies 5.79 eV above the valence-band top and 3.10 eV below the conduction-band bottom. (−1/−2) lies 7.95 eV above the valence-band top and 0.95 eV below the conduction-band bottom. (−2/−4) lies 8.03 eV above the valence-band top and 0.86 eV below the conduction-band bottom. It takes more than one electron at once (negative U), and there the charge −3 lies 0.30 eV higher.", "Counting from the valence-band top, the study from r²SCAN's energies, in HSE06's gap of 7.2 eV, has (+2/+1) unsettled at 0.92 eV; (+1/0) at 1.32 eV; (0/−1) at 4.93 eV; (−1/−4) at 6.76 eV. That puts (+1/0) 5.93 eV, (0/−1) 2.32 eV and (−1/−4) 0.49 eV below HSE06's conduction-band bottom. That study's energy at a charge of +1 isn't plain r²SCAN's, whose self-interaction tends to spread a carrier. The trapped hole's energy is taken from its orbital, as calculated in the same structure without that carrier.", "At a charge of −1, with one unpaired electron and 97% of the atoms' spin on one Ce, it has 4 O at 2.10 to 2.23 Å, where Si had 4 O at 1.61 Å, and lies 0.7 Å off the site, and 2 O atoms have moved 0.7 to 0.8 Å away from the defect's site. At a charge of +2, it has 3 O at 1.97 to 2.06 Å, where Si had 4 O at 1.61 Å (of which 1 O is now 2.42 Å away), and lies 0.6 Å off the site, and one O atom has moved 1.3 Å away from the defect's site, and two O have formed a bond of 1.41 Å. At a charge of −2, with two unpaired electrons and 86% of the atoms' spin on one Ce and one Hf, it has 4 O at 2.16 to 2.28 Å, where Si had 4 O at 1.61 Å, and lies 0.8 Å off the site, and 2 O atoms have moved 0.9 to 1.1 Å away from the defect's site.", "The defect's own relaxation in DD-RSH-CAM gained 0.18 eV at +2, 0.56 eV at +1, 0.09 eV at 0, 0.08 eV at −1, 0.17 eV at −2, 0.53 eV at −3 and 0.09 eV at −4. With self-interaction taken out, the study in r²SCAN traps a hole 1.32 eV from the valence-band top, at a charge of +1. Methods can differ by half an eV or more on such a carrier, even on one structure.", "At a charge of −1 the defect can capture a hole from the valence-band top, which frees 5.79 eV. The atoms then move, by 2.7 amu^½ Å in mass-weighted distance, and give 1.36 eV to phonons, so the emission peaks at 4.43 eV. Of that relaxation, 0.37 eV is the correction for the cell's size, mostly for the ions' polarisation beyond it. The motion and its forces are only those within the cell. By the forces that set off that motion, the phonons' mean energy is 83 meV, and so the Huang–Rhys factor is 16. That makes the band 0.79 eV wide at half its height in the cold, and 0.82 eV at 300 K. The two states' parabolas cross 3.6 eV up, which is the classical barrier to capture without light. Any error in DD-RSH-CAM's gap passes into these energies. Stiff modes rule the phonons' mean energy, so the Huang–Rhys factor is a lower bound. This isn't the light of a transition within Ce's own d or f shells, which wasn't calculated. This hybrid's light, as it's calculated here, wasn't checked against measurement.", "Where Ce has a partly filled d or f shell, its levels are less sure, since its starting structures and spins come from semilocal functionals, and a hybrid too can misplace such a shell. Spin–orbit coupling is left out, though it is strong in the f shell of Ce. The search stops at a charge of −4, though the defect may have room for more electrons. So a level may be missing where the Fermi level is high.", "The charge +1 is stable by only 0.05 eV, which is within this method's error, so it may not be stable at all. In the study in r²SCAN, but for the move of the valence-band top to HSE06's, the last hole at a charge of +2 is bound hardly more deeply, if at all, than one that traps itself in the perfect crystal, which gains 0.36 eV with its self-interaction avoided. So it may belong or pass to the host, and that charge may not be stable. In the study in r²SCAN, the last electron at a charge of −2 and −4 is bound hardly more deeply, if at all, than one that traps itself in the perfect crystal, which gains 0.55 eV with its self-interaction avoided. So it may belong or pass to the host, and those charges may not be stable.", "The search can miss holes that are trapped on separate anions, and the hybrid was given a further start for them only where its notes say so, on one choice of atoms. So a state with several holes may lie lower than any here, by some tenths of an eV or more, which would move or add levels on the valence band's side.", "At a charge of +2, some of the holes are in a bond between the host's own O atoms. In DD-RSH-CAM the lowest such bond that we found in the perfect crystal, calculated likewise, has its own level (+2/0) 0.98 eV above the valence-band top. To move two of the defect's holes into one far away would cost 2.58 eV at +2."]}, "run_times": ["HSE06 single point, with a search for lower states, in our DFT code, 2 runs (96 atoms): 343 to 658 s each on 8 vCPUs (AMD EPYC).", "HSE06 relaxation, with a search for lower states, in our DFT code, 10 runs (96 atoms): 410 to 6,181 s each on 8 vCPUs (AMD EPYC, Intel Xeon).", "HSE06 band edges of the host in our DFT code (12 atoms): 18 s on 16 vCPUs (AMD EPYC).", "HSE06 relaxation of the host's own cell in our DFT code (12 atoms): 39 s on 8 vCPUs (AMD EPYC).", "HSE06 band edges of the host in our DFT code (12 atoms): 88 s on 8 vCPUs (Intel Xeon).", "DD-RSH-CAM single point, with a search for lower states, in our DFT code, 2 runs (96 atoms): 558 to 839 s each on 8 vCPUs (AMD EPYC).", "DD-RSH-CAM relaxation, with a search for lower states, in our DFT code, 9 runs (96 atoms): 620 to 28,180 s each on 8 vCPUs (AMD EPYC, Intel Xeon).", "DD-RSH-CAM band edges of the host in our DFT code (12 atoms): 33 s on 16 vCPUs (AMD EPYC).", "DD-RSH-CAM relaxation of the host's own cell in our DFT code (12 atoms): 637 s on 8 vCPUs (Intel Xeon).", "DD-RSH-CAM band edges of the host in our DFT code (12 atoms): 148 s on 8 vCPUs (Intel Xeon).", "HSE06 single point of a reference in our DFT code, 2 runs (1 to 2 atoms): 11 to 25 s each on 8 vCPUs (AMD EPYC).", "r²SCAN single point, with a search for lower states, in our DFT code, 6 runs (96 atoms): 58 to 505 s each on 8 vCPUs (AMD EPYC).", "r²SCAN single point of a reference in our DFT code, 2 runs (1 to 2 atoms): 3 s each on 8 vCPUs (AMD EPYC).", "G₀W₀ of the host in our DFT code (12 atoms): 10 s on 16 vCPUs (AMD EPYC).", "G₀W₀ of a doped supercell in our DFT code (96 atoms): 94 s on 16 vCPUs (AMD EPYC)."]}